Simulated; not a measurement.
{"formula": "SrSn", "space_group": "Cmcm", "property": "plasma frequency and Fermi velocity", "method": {"name": "r²SCAN", "program": "The DFT code and BoltzTraP2 26.3.1", "known_error": "In our tests on 28 metals, its plasma frequencies missed the measured ones by 13% in the median and were mostly too high, most of all in the magnets Fe and FeSn, at 1.7 and 2.6 times the measured."}, "notes": ["BoltzTraP2 interpolated the bands from 268 irreducible k-points. The sums over the Fermi surface are at 300 K, without spin–orbit coupling. The plasma frequency is Drude's, unscreened. All electrons are taken to have one mean free path λ, which isn't calculated. Correlations that make electrons heavier are left out."], "structure": {"cell": {"a": 5.095, "b": 12.083, "c": 4.533}, "sites": [["Sr", "4c", 0, 0.135, 0.25], ["Sn", "4c", 0, 0.4212, 0.25]], "relaxed_in": "r²SCAN", "starting_structure": "a measured one from the Crystallography Open Database"}, "values": {"plasma_frequency_eV": 2.53, "rms_fermi_velocity_1e5_m_per_s": 4.93, "resistivity_times_mean_free_path_1e-16_ohm_m2": 40.4, "lowest_plasma_frequency_eV": 1.73, "highest_plasma_frequency_eV": 3.06, "resistivity_times_mean_free_path_along_best_axis_1e-16_ohm_m2": 28.2, "resistivity_times_mean_free_path_along_worst_axis_1e-16_ohm_m2": 73.6}, "ground_state": {"method": "r²SCAN", "program": "dft", "energy_above_hull_meV_per_atom": 0, "magnetic_order": "none"}, "notes_on_the_results": {"notes": ["The plasma frequency is 3.06 eV along c, 2.62 along a and 1.73 along b, with a root mean square of 2.53.", "The resistivity times λ is 28.2 × 10⁻¹⁶ Ω m² along c, 39.7 along a and 73.6 along b, with a harmonic mean of 40.4."]}, "run_times": {"this_property": ["r²SCAN single point with band energies, 3 runs (4 atoms, 336 k-points): from 5 s (bands at 99 k-points) to 10 s (bands at 320 k-points) on 4 vCPUs (AMD EPYC), summing to 24 s.", "BoltzTraP2, band interpolation and Boltzmann transport, 2 runs (4 atoms, 3 bands): 4 s (99 irreducible k-points) and 4 s (268 irreducible k-points) on 4 vCPUs (Intel Xeon).", "Together these used 2.1 vCPU-minutes."]}}